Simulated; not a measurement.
{"material": "amorphous SiO₂/largely crystalline HfO₂ with an oxide layer of 75% Ti and 25% Dy", "family": "dipole layers between amorphous silica and largely crystalline hafnia", "design": {"dopant": "Dy", "codopant": "Ti", "share": 75}, "added_cations_1e14_per_cm2": {"Dy": 1.81, "Ti": 5.44}, "method": "Learned potentials made this structure. NEP89 quenched the two films, and PET-MAD relaxed them, and then, with every mass set to 25 u, melted the middle of the stack at 5000 K, held it at 3200 K for 4.5 ps, cooled it to 1400 K in 9 ps and then to 100 K, and relaxed it. r²SCAN in our DFT code at 500 eV (PAW, Γ point, dipole correction) then relaxed it for up to 12 steps, towards 0.12 eV/Å. Atoms tagged 0 stayed where the potentials put them, and those tagged 2 moved as one body. The undoped stacks' and crystalline oxides' values were calculated beforehand in our DFT code, with the same PAW files. A threshold shift is the vacuum step of a blank, which is the same stack with a layer of HfO₂, less this stack's. The learned potential is poor for open 4f shells, so it melted Y in place of Dy, and only the DFT relaxation tells the two apart. There Dy is trivalent, with its 4f electrons held in the core, so their levels are left out of the gap.", "check_against_measurements": "This method missed its check: for six elements, differences between mean shifts were 0.32 V off, where 0.25 was allowed and predicting no change gives 0.44. That supports a large change's direction, and not its size. The other quantities are unchecked. Measured with Dy alone, in other stacks: about −0.25 V from a 1 nm cap, of which an unknown share reached the interface (Van Elshocht et al., Journal of Vacuum Science and Technology B 27, 209, 2009). Measured with Ti alone, in other stacks: about +0.25 V for 1 nm of its oxide (Maeng et al., Applied Physics Letters 96, 082905, 2010).", "limits": "There is no silicon channel, gate metal or fixed charge, and the layer was put at the interface by hand. The potentials have no explicit long-range electrostatics. PET-MAD's energies favour large dipoles more than r²SCAN's do, so it probably exaggerates differences between layers. The slab's free faces can set its gap. The melt's height is fixed by an assumed volume for each oxide, which the added thickness mostly repeats.", "note": "This is one small glass. Its step scatters from glass to glass by 0.6 to 1.2 V, depending on the layer, so only the mean of many is a prediction. A state's shares are as our DFT code divides it among the atoms, and another division would give other shares.", "caution": "Some of these results are doubtful; see the notes after them.", "zero_of_the_shifts": "The blank only adds HfO₂ to HfO₂, which should shift nothing, yet its vacuum step lies 0.26 ± 0.05 V from that of the stack with no layer, for an unknown cause. So the zero of these shifts is unsure by about that much, and those from the blank were mostly more negative than the measured ones. This layer's mean shift is negative from the blank and positive from the stack with no layer, so the calculation doesn't show which way it moves a threshold.", "threshold_shift_of_all_cells_V": {"mean": -0.011, "standard_error": 0.064, "cells": 127, "mean_from_the_stack_with_no_layer": 0.257}, "r2SCAN": {"vacuum_step_hafnia_less_silica_eV": -0.949, "slab_gap_eV": 2.893, "highest_filled_state_shares": {"O": 0.94, "Si": 0.0, "Hf": 0.06, "Dy": 0.0, "Ti": 0.0}, "lowest_empty_state_shares": {"O": 0.19, "Si": 0.0, "Hf": 0.03, "Dy": 0.0, "Ti": 0.78}, "threshold_shift_V": -0.726, "largest_force_left_eV_per_angstrom": 0.095, "dopants": {"Dy": {"effective_coordination_number": 5.43, "oxygen_bond_angstrom": 2.267, "share_of_its_oxygens_on_Si": 0.23, "share_of_its_oxygens_on_Hf": 0.62}, "Ti": {"effective_coordination_number": 4.72, "oxygen_bond_angstrom": 1.898, "share_of_its_oxygens_on_Si": 0.4, "share_of_its_oxygens_on_Hf": 0.52}}, "Si_O_Si_bridges": 41, "oxygens_on_one_Si": 14, "O_O_bonds": 0}, "structure_from_the_learned_potentials": {"cell_angstrom": [10.5, 10.5, 29.0], "elements": "O O O Si O O O Si Si Si O O O O Si O O O O O O O O O O Si Si O O O Si Si O Si O O Si O O O Si Si Si O Si O O Si O O O O O O O O Si O Si O O Si Si O Si O Si Si O Si O O O Hf O O Hf O O Hf O O O Hf O O Hf Hf Hf O O Hf Hf O O O Hf Hf O O O O O O O Hf O Hf Hf Hf O O O O O O O Hf O O Hf O O Hf O Hf O O O Hf Hf O Hf O O O O O O O O Hf Hf O O O O O O O Dy Ti O Ti Ti Ti O O Dy O O O Ti O Ti O O", "tags": "10011101101011011000001010011010111000100000101001110010001011000011011122122111111212222111221121222212211112121222111122112111111121211222212111111111111111111111111", "positions_angstrom": [[5.845, 3.343, 9.81], [8.244, 7.063, 5.095], [1.873, 1.411, 6.914], [1.315, 5.981, 11.432], [1.628, 4.447, 12.104], [2.225, 6.235, 10.121], [1.326, 9.439, 7.183], [8.624, 6.291, 10.936], [9.431, 2.436, 9.504], [7.905, 9.722, 8.39], [4.763, 5.719, 15.741], [9.821, 8.393, 6.373], [0.548, 8.388, 14.503], [3.916, 3.21, 12.822], [4.308, 3.884, 6.303], [2.439, 1.751, 11.184], [3.182, 7.163, 17.509], [9.495, 9.501, 8.72], [7.973, 9.884, 5.18], [5.726, 4.216, 5.58], [7.394, 2.097, 5.447], [3.8, 10.243, 7.408], [9.615, 3.205, 15.471], [7.485, 3.846, 7.496], [7.883, 6.041, 9.49], [7.238, 3.66, 5.884], [0.405, 1.994, 6.663], [10.183, 1.908, 10.812], [10.236, 6.061, 11.086], [1.698, 5.361, 7.65], [7.593, 9.267, 11.186], [2.68, 9.256, 8.031], [3.39, 3.959, 10.338], [2.351, 0.106, 11.039], [7.923, 1.847, 9.786], [7.784, 0.582, 7.509], [1.443, 4.853, 6.12], [3.001, 4.612, 5.609], [1.756, 7.081, 12.516], [8.394, 4.509, 5.105], [8.338, 4.94, 8.354], [3.43, 1.327, 7.304], [1.965, 6.646, 8.589], [0.536, 7.417, 8.646], [5.161, 0.018, 12.036], [4.382, 4.26, 7.907], [9.27, 4.049, 9.366], [0.031, 8.687, 7.776], [7.431, 8.528, 7.352], [2.37, 9.869, 9.564], [8.45, 10.368, 11.974], [3.654, 10.024, 11.831], [0.649, 3.451, 6.027], [0.347, 5.81, 5.316], [7.057, 9.569, 9.71], [4.195, 2.248, 6.216], [9.213, 5.822, 5.631], [9.158, 5.789, 7.258], [5.912, 6.871, 15.571], [9.852, 1.128, 5.783], [7.933, 5.42, 12.116], [2.774, 3.266, 11.651], [8.248, 0.815, 5.956], [3.086, 7.684, 7.97], [8.273, 8.459, 5.936], [10.147, 2.132, 8.059], [1.781, 7.468, 14.106], [4.358, 3.349, 9.217], [3.798, 1.894, 8.776], [6.625, 2.219, 10.663], [1.011, 10.259, 11.887], [8.328, 7.847, 11.319], [9.131, 0.97, 21.629], [5.208, 9.806, 22.33], [4.355, 0.293, 16.075], [3.934, 2.664, 23.528], [5.407, 6.127, 22.017], [2.848, 1.496, 18.551], [9.482, 7.902, 21.067], [0.907, 0.869, 18.501], [0.179, 9.729, 19.592], [0.537, 5.527, 17.224], [8.654, 8.38, 15.593], [2.827, 7.689, 23.274], [5.488, 8.277, 16.192], [1.039, 4.34, 21.835], [5.301, 2.594, 21.987], [7.761, 0.927, 23.166], [0.37, 6.336, 21.817], [0.064, 8.182, 17.231], [6.573, 7.112, 14.059], [4.488, 0.564, 19.42], [2.587, 4.343, 23.137], [3.388, 9.644, 23.722], [8.821, 3.865, 21.267], [7.307, 6.587, 20.992], [10.469, 2.538, 22.094], [10.371, 7.648, 19.114], [6.006, 8.075, 22.819], [6.856, 5.914, 23.515], [3.793, 4.247, 21.492], [6.322, 4.312, 21.61], [2.101, 3.699, 15.432], [8.721, 9.448, 23.128], [1.133, 8.284, 22.364], [9.322, 6.667, 16.408], [7.188, 2.772, 16.8], [2.598, 5.411, 16.684], [0.558, 4.069, 18.955], [7.982, 7.548, 22.689], [0.477, 2.36, 13.315], [9.13, 2.597, 23.647], [4.188, 3.895, 17.303], [1.456, 2.673, 23.7], [1.558, 6.098, 23.578], [1.111, 0.681, 22.159], [1.652, 7.274, 19.987], [7.976, 5.146, 19.649], [5.085, 2.611, 15.438], [9.421, 5.609, 14.524], [10.218, 9.777, 21.566], [3.861, 7.717, 21.616], [4.793, 6.212, 19.888], [10.305, 9.739, 15.783], [6.145, 10.484, 23.905], [0.519, 4.061, 14.34], [5.036, 9.329, 20.273], [9.047, 3.804, 18.388], [6.342, 4.652, 18.448], [4.4, 4.311, 19.348], [3.569, 9.003, 16.435], [7.324, 0.358, 15.628], [7.893, 4.24, 23.013], [2.459, 4.702, 18.77], [6.424, 0.866, 21.601], [8.632, 6.69, 18.335], [5.043, 2.517, 19.919], [6.655, 2.679, 23.496], [9.286, 5.973, 23.025], [3.811, 0.868, 21.652], [4.012, 5.955, 23.536], [3.577, 7.815, 19.556], [2.686, 1.063, 23.298], [0.516, 2.285, 20.009], [10.148, 5.665, 19.973], [6.617, 4.148, 14.371], [6.193, 9.219, 12.093], [3.093, 8.223, 14.662], [5.976, 0.625, 18.175], [1.627, 10.499, 16.516], [7.57, 9.519, 14.087], [5.522, 2.726, 13.544], [5.597, 0.955, 10.791], [10.213, 0.915, 12.447], [7.651, 5.541, 13.893], [5.949, 4.193, 16.515], [9.637, 0.701, 17.294], [3.342, 9.51, 18.46], [2.951, 1.974, 16.373], [5.457, 0.807, 13.423], [7.219, 5.949, 16.136], [6.81, 2.75, 12.181], [6.058, 1.143, 16.464], [0.697, 2.643, 17.476], [9.119, 2.508, 16.992], [9.61, 0.18, 14.163], [1.68, 6.011, 14.852]]}, "structure_after_r2SCAN": {"cell_angstrom": [10.5, 10.5, 29.0], "elements": "O O O Si O O O Si Si Si O O O O Si O O O O O O O O O O Si Si O O O Si Si O Si O O Si O O O Si Si Si O Si O O Si O O O O O O O O Si O Si O O Si Si O Si O Si Si O Si O O O Hf O O Hf O O Hf O O O Hf O O Hf Hf Hf O O Hf Hf O O O Hf Hf O O O O O O O Hf O Hf Hf Hf O O O O O O O Hf O O Hf O O Hf O Hf O O O Hf Hf O Hf O O O O O O O O Hf Hf O O O O O O O Dy Ti O Ti Ti Ti O O Dy O O O Ti O Ti O O", "tags": "10011101101011011000001010011010111000100000101001110010001011000011011122122111111212222111221121222212211112121222111122112111111121211222212111111111111111111111111", "positions_angstrom": [[5.879, 3.266, 9.796], [8.244, 7.063, 5.095], [1.873, 1.411, 6.914], [1.337, 5.841, 11.424], [1.633, 4.296, 12.066], [2.205, 6.154, 10.096], [1.326, 9.439, 7.183], [8.646, 6.215, 10.951], [9.432, 2.393, 9.513], [7.905, 9.722, 8.39], [4.814, 5.428, 15.765], [9.821, 8.393, 6.373], [0.696, 8.188, 14.485], [3.932, 3.071, 12.84], [4.308, 3.884, 6.303], [2.468, 1.664, 11.162], [3.221, 6.853, 17.504], [9.495, 9.501, 8.72], [7.973, 9.884, 5.18], [5.726, 4.216, 5.58], [7.394, 2.097, 5.447], [3.8, 10.243, 7.408], [9.672, 2.933, 15.479], [7.485, 3.846, 7.496], [7.905, 6.04, 9.492], [7.238, 3.66, 5.884], [0.405, 1.994, 6.663], [10.196, 1.813, 10.792], [10.251, 5.961, 11.115], [1.698, 5.361, 7.65], [7.604, 9.17, 11.169], [2.68, 9.256, 8.031], [3.451, 3.914, 10.37], [2.369, 0.03, 11.044], [7.932, 1.767, 9.776], [7.784, 0.582, 7.509], [1.443, 4.853, 6.12], [3.001, 4.612, 5.609], [1.854, 6.884, 12.519], [8.394, 4.509, 5.105], [8.338, 4.94, 8.354], [3.43, 1.327, 7.304], [1.965, 6.646, 8.589], [0.536, 7.417, 8.646], [5.188, -0.109, 12.015], [4.382, 4.26, 7.907], [9.234, 4.011, 9.379], [0.031, 8.687, 7.776], [7.431, 8.528, 7.352], [2.368, 9.838, 9.557], [8.437, 10.288, 11.946], [3.672, 9.92, 11.814], [0.649, 3.451, 6.027], [0.347, 5.81, 5.316], [7.063, 9.473, 9.698], [4.195, 2.248, 6.216], [9.213, 5.822, 5.631], [9.158, 5.789, 7.258], [5.949, 6.602, 15.622], [9.852, 1.128, 5.783], [7.916, 5.317, 12.085], [2.819, 3.165, 11.648], [8.248, 0.815, 5.956], [3.086, 7.684, 7.97], [8.273, 8.459, 5.936], [10.147, 2.132, 8.059], [1.893, 7.214, 14.111], [4.392, 3.332, 9.216], [3.798, 1.894, 8.776], [6.635, 2.125, 10.658], [1.034, 10.146, 11.877], [8.378, 7.772, 11.368], [9.167, 0.601, 21.613], [5.244, 9.438, 22.314], [4.398, 0.001, 16.029], [3.97, 2.295, 23.512], [5.443, 5.758, 22.002], [2.909, 1.18, 18.539], [9.524, 7.537, 21.052], [0.966, 0.525, 18.496], [0.228, 9.387, 19.584], [0.566, 5.202, 17.206], [8.754, 8.05, 15.5], [2.863, 7.321, 23.258], [5.534, 7.973, 16.319], [1.075, 3.971, 21.819], [5.337, 2.225, 21.971], [7.797, 0.558, 23.15], [0.405, 5.967, 21.801], [0.089, 7.874, 17.213], [6.579, 6.876, 14.101], [4.54, 0.223, 19.404], [2.623, 3.974, 23.121], [3.424, 9.276, 23.707], [8.87, 3.506, 21.254], [7.353, 6.216, 20.976], [10.504, 2.169, 22.078], [10.432, 7.314, 19.1], [6.042, 7.707, 22.803], [6.892, 5.546, 23.499], [3.829, 3.878, 21.476], [6.357, 3.944, 21.594], [2.134, 3.417, 15.427], [8.757, 9.079, 23.112], [1.168, 7.916, 22.349], [9.363, 6.358, 16.412], [7.251, 2.452, 16.741], [2.662, 5.108, 16.678], [0.605, 3.718, 18.927], [8.018, 7.18, 22.673], [0.481, 2.178, 13.291], [9.166, 2.228, 23.631], [4.233, 3.58, 17.286], [1.492, 2.304, 23.684], [1.593, 5.73, 23.562], [1.147, 0.312, 22.143], [1.698, 6.919, 19.968], [8.04, 4.803, 19.634], [5.136, 2.338, 15.432], [9.446, 5.343, 14.505], [10.254, 9.408, 21.55], [3.896, 7.348, 21.6], [4.831, 5.845, 19.868], [10.361, 9.446, 15.761], [6.18, 10.115, 23.889], [0.549, 3.835, 14.371], [5.085, 8.968, 20.243], [9.09, 3.458, 18.367], [6.394, 4.297, 18.423], [4.437, 3.952, 19.335], [3.612, 8.719, 16.454], [7.365, -0.014, 15.613], [7.929, 3.872, 22.997], [2.496, 4.36, 18.746], [6.46, 0.497, 21.585], [8.688, 6.355, 18.337], [5.084, 2.163, 19.908], [6.69, 2.311, 23.48], [9.322, 5.604, 23.009], [3.846, 0.499, 21.636], [4.048, 5.586, 23.52], [3.63, 7.467, 19.545], [2.722, 0.694, 23.282], [0.558, 1.934, 19.983], [10.194, 5.307, 19.954], [6.661, 3.923, 14.388], [6.203, 9.08, 12.063], [3.233, 7.91, 14.671], [6.01, 0.332, 18.135], [1.694, 10.175, 16.506], [7.668, 9.215, 14.034], [5.544, 2.554, 13.552], [5.618, 0.848, 10.776], [10.203, 0.76, 12.433], [7.678, 5.322, 13.878], [5.999, 3.895, 16.525], [9.693, 0.372, 17.287], [3.348, 9.192, 18.479], [2.985, 1.673, 16.375], [5.483, 0.66, 13.406], [7.266, 5.676, 16.146], [6.824, 2.634, 12.177], [6.104, 0.825, 16.422], [0.767, 2.295, 17.458], [9.168, 2.176, 16.972], [9.668, -0.087, 14.13], [1.724, 5.764, 14.858]]}, "notes_on_the_results": {"known_limit": "Where our DFT code holds a lanthanide's 4f shell in the core, it uses pslibrary's PAW files with an added f projector. That projector was set by agreement with VASP, so a repeat in VASP isn't wholly independent. "}, "run_times": ["melt and quench of 2 cells with the learned potential PET-MAD, 64 runs (167 atoms): 2,048 to 5,146 s each on 4 vCPUs (AMD EPYC, Intel Xeon).", "r²SCAN relaxation in our DFT code, 127 runs (167 atoms): 100 to 1,174 s each on 16 vCPUs (AMD EPYC, Intel Xeon).", "HSE06 single point in our DFT code, 4 runs (167 atoms): 507 to 1,115 s each on 16 vCPUs (AMD EPYC, Intel Xeon)."]}